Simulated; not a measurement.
{"formula": "Cd5Te4Se", "space_group": "P3m1", "property": "orbital make-up of the electronic states", "method": {"name": "r²SCAN+rVV10, with Löwdin's projections of the states", "program": "our DFT code", "known_error": "In our tests on 61 crystals, our DFT code and VASP agreed within 0.05 eV on a centre and 1 point on a share nine times in ten, but another choice of orbitals often changes a share by 10 to 60% of itself, and typically moves a centre by 0.1 eV, or by 0.3 for an early metal's d and 0.7 for a metal's p."}, "notes": ["Our DFT code projects the states on free atoms' orbitals, made orthogonal by Löwdin's method, and our own script averages over energy, so counts and shares are approximate.", "A shell's centre is the mean energy of the middle 80% of its filled states, over all its element's atoms, and its marks are the means around their 10% and 90% points. Its count includes its share of the bonds, so a formally empty shell has one too.", "In our tests against measurement (in arXiv:1505.05245 and arXiv:2007.11150), r²SCAN put the d states of Zn and Cd 1.6 to 3.2 eV too high.", "Energies are from the valence-band top, and states are counted down to −17 eV. A shell may have gaps between its marks, so its centre is a mean and needn't be a level. Weight in a distant band can pull a mark far out, and the centre too.", "The shares of the highest filled and the lowest empty state are means over any states that are degenerate with them. Those within 0.3 eV can differ, since a flatter band nearby can outweigh that state.", "These states are calculated without spin–orbit coupling, which would split Se 4p and Te 5p.", "The remaining notes are on the crystal's structure and ground state.", "Without spin–orbit coupling, a narrow gap in r²SCAN+rVV10 of a compound of Sb, Te, Hg or Tl can be too wide as well as too narrow.", "With spin–orbit coupling a gap in r²SCAN+rVV10 is usually too narrow, so it needn't be nearer the real one than the gap without."], "caution": "Some of these results are doubtful; see the notes after them.", "structure": {"cell": {"a": 4.546, "c": 37.244}, "sites": [["Cd", "1a", 0, 0, 0], ["Cd", "1a", 0, 0, 0.1928], ["Cd", "1a", 0, 0, 0.3853], ["Cd", "1a", 0, 0, 0.5902], ["Cd", "1a", 0, 0, 0.795], ["Cd", "1b", "1/3", "2/3", 0.0901], ["Cd", "1b", "1/3", "2/3", 0.2829], ["Cd", "1b", "1/3", "2/3", 0.4877], ["Cd", "1b", "1/3", "2/3", 0.6926], ["Cd", "1b", "1/3", "2/3", 0.8973], ["Te", "1a", 0, 0, 0.1167], ["Te", "1a", 0, 0, 0.3096], ["Te", "1a", 0, 0, 0.5144], ["Te", "1a", 0, 0, 0.7192], ["Te", "1a", 0, 0, 0.9239], ["Te", "1b", "1/3", "2/3", 0.412], ["Te", "1b", "1/3", "2/3", 0.6168], ["Te", "1b", "1/3", "2/3", 0.8216], ["Se", "1b", "1/3", "2/3", 0.019], ["Se", "1b", "1/3", "2/3", 0.2118]], "relaxed_in": "r²SCAN+rVV10", "starting_structure": "a calculated one from the Alexandria database"}, "values": {"filled_shells": {"Cd 4d": {"electrons_per_atom": 10.0, "centre_eV": -8.39, "lower_mark_eV": -8.6, "upper_mark_eV": -8.0}, "Te 5s": {"electrons_per_atom": 1.9, "centre_eV": -10.85, "lower_mark_eV": -11.3, "upper_mark_eV": -7.3}, "Te 5p": {"electrons_per_atom": 5.1, "centre_eV": -2.06, "lower_mark_eV": -4.5, "upper_mark_eV": -0.8}, "Se 4p": {"electrons_per_atom": 5.2, "centre_eV": -2.46, "lower_mark_eV": -4.7, "upper_mark_eV": -1.2}}, "shares_within_0.3_eV_of_the_valence_band_top_percent": {"Te 5p": 90, "Cd 4d": 4, "Se 4p": 3, "the rest": 3}, "shares_within_0.3_eV_of_the_conduction_band_bottom_percent": {"Te 5p": 13, "Te 5s": 7, "Se 4p": 6, "Cd 4d": 1, "the rest": 74}, "shares_of_the_highest_filled_state_percent": {"Te 5p": 93, "Cd 4d": 4, "Se 4p": 1, "the rest": 2}, "shares_of_the_lowest_empty_state_percent": {"Te 5s": 11, "Te 5p": 7, "Se 4p": 1, "the rest": 81}}, "ground_state": {"method": "r²SCAN+rVV10", "program": "our DFT code", "energy_above_hull_meV_per_atom": 14, "magnetic_order": "none"}, "notes_on_the_results": {"notes": ["The rest of the states lies in shells that aren't named, such as most elements' outer s, or in no orbital, as between the atoms. At the conduction-band bottom it is so large that the named shells are a poor description. Most metals' empty p shells aren't projected on, so their neighbours' counts and shares take in part of that weight.", "The remaining notes are on the crystal's structure and ground state.", "The ground state's band edges weren't searched for again with spin–orbit coupling, so its gap with that may be too wide."]}, "run_times": {"this_property": ["Our DFT code, r²SCAN+rVV10 single point with density of states (20 atoms, 192 k-points, 588-point k-mesh for the density of states): 2.3 min on 16 vCPUs (AMD EPYC)."]}}